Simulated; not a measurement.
{"formula": "CuMnO2", "space_group": "C2/m", "property": "the elastic constants, and the bulk, shear and Young's moduli", "method": {"name": "small strains, starting from the crystal as relaxed in optB86b-vdW", "program": "VASP 6.6.1", "run_in": "optB86b-vdW", "as_run": ["VASP strained the relaxed crystal, in optB86b-vdW."], "by_quantity": ["bulk modulus: optB86b-vdW, Hill's mean"], "in_general": "The cell is strained slightly along each independent direction, its atoms are relaxed, and the elastic constants are read from the stresses, in the ground state's own method and magnetic order. The moduli are Hill's means for a dense polycrystal at 0 K. They say how a perfect crystal gives at first, and nothing of when it yields or breaks. Our DFT code, VASP or ABINIT gives the forces and stresses, and our own scripts fit the constants to them. Outside our DFT code they also relax the atoms, and they correct VASP's stress for its cutoff."}, "notes": ["VASP strained the relaxed crystal, in optB86b-vdW."], "caution": "Some of these results are doubtful; see the notes after them.", "structure": {"cell": {"a": 5.555, "b": 2.866, "c": 5.905, "beta": 103.53}, "sites": [["Cu", "2a", 0, 0, 0], ["Mn", "2d", 0, 0.5, 0.5], ["O", "4i", 0.0938, 0, 0.32]], "relaxed_in": "optB86b-vdW", "starting_structure": "a calculated one from the Materials Project"}, "values": {"bulk_modulus_in_GPa": 117, "shear_modulus_in_GPa": 41, "Young's_modulus_in_GPa": 109}, "notes_on_the_results": {"notes": ["Elastic constants in GPa (atoms relaxed under strains of about 1%, x along a and y in the plane of a and b, averaged over magnetic domains): C₁₁ = 114, C₁₂ = 54.3, C₁₃ = 85.6, C₂₂ = 232, C₂₃ = 112, C₃₃ = 370, C₄₄ = 28.1, C₅₅ = 17.9, C₆₆ = 39.5, C₁₅ = 0.2, C₂₅ = −0.5, C₃₅ = 3.4, C₄₆ = −3.2.", "A polycrystal, by Hill's mean: bulk modulus 117 GPa, shear modulus 40.6 GPa, Young's modulus 109 GPa, Poisson's ratio 0.34. The crystal is so anisotropic that the mean is only a rough guide, since Reuss's and Voigt's bounds put the bulk modulus between 98.7 and 136 GPa and the shear modulus between 33.2 and 48.1 GPa."]}, "run_times": {"this_calculation": ["The learned potential PET-OMat, finite-difference Hessian to precondition DFT's relaxation, 13 runs (8 atoms): 7 to 9 s each on 4 vCPUs (AMD EPYC), summing to 1.7 min.", "VASP, optB86b-vdW relaxation in a fixed cell for the elastic constants, 13 runs (8 atoms, 637 k-points, spin-polarised): from 5.5 min (2 steps) to 23 min (4 steps) on 16 vCPUs, summing to 3.5 h.", "Together these used 55 vCPU-hours."]}}